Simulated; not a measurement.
{"formula": "MnNiP2", "space_group": "Pmn2_1", "property": "magnetocrystalline anisotropy and orbital moments", "method": {"name": "r²SCAN with spin–orbit coupling, in the projected form, by second variation, summed by tetrahedra, without the spins' canting", "program": "dft", "known_error": "On 20 ferromagnetic metals in our tests, given their measured structures and orders, it had the measured easy direction for 16 and the anisotropy constant within a factor of two for 10, but another order can reverse its sign. r²SCAN has no unique form for spins that can tilt. On 60 random magnets with small cells, in the DFT code but with smearing, older PAW data and coarser k-meshes, the spin–orbit part in its multicollinear form, which we trust less, differed from the projected form's by a median of 21%, and had the other sign for 6."}, "notes": ["The anisotropy is for 0 K, and includes the dipolar energy. We haven't tested the orbital moments against measurements.", "The remaining notes are on the crystal's structure and ground state.", "r²SCAN can give a metal moments that are too large, or that the real one lacks, and can choose the wrong order."], "values": {"anisotropy_constant_MJ_per_m3": 0.41, "anisotropy_energy_meV_per_magnetic_atom": 0.12, "easy_axis": "a", "hard_axis": "b", "direction_is_clear_of_the_k_point_error": true, "orbital_moments_μB": {"spins along a": {"Mn": 0.002, "Ni": 0.001}, "spins along c": {"Mn": 0.005, "Ni": 0.003}}}, "structure": {"cell": {"a": 3.27, "b": 5.165, "c": 5.796}, "sites": [["Mn", "2a", 0, 0.2445, 0], ["Ni", "2a", 0, 0.7439, 0.0943], ["P", "2a", 0, 0.0519, 0.3728], ["P", "2a", 0, 0.5496, 0.7196]], "relaxed_in": "r²SCAN", "starting_structure": "a calculated one from the Open Quantum Materials Database"}, "ground_state": {"method": "r²SCAN", "program": "dft", "energy_above_hull_meV_per_atom": 50, "magnetic_order": "antiferromagnetic"}, "notes_on_the_results": {"notes": ["In the calculated order, spins are parallel out to 3.27 Å, and opposed in all of the Mn–Mn pairs at 4.18 Å and in all at 4.25 Å. The real crystal's pattern can be another.", "Spin–orbit coupling is added to the collinear state by second variation. In r²SCAN the spin moments within atomic spheres are Mn ±2.12, Ni ±0.05 μB.", "The easiest direction is a. Spins along c cost 0.124 meV per magnetic atom more, and along b, the hardest, 0.169. The barrier between the first two is K = 0.41 MJ/m³, to within about 0.05 from the k-points and how they are summed.", "In meV per magnetic atom, the energy along c less that along a is made of +0.089 from spin–orbit coupling in second variation with smearing, +0.010 from removing the smearing and +0.026 from the dipolar fields between the atoms (without a sample's shape). Half the change in each element's spin–orbit energy is Mn +0.057, Ni +0.033, P −0.001. That splits what two elements cause together equally between them, and would add up to the first part if second order were exact.", "Orbital moments are means over a site's atoms, projected on orthogonalised (Löwdin) atomic orbitals, in second variation, and positive where parallel to the atom's spin.", "The dipolar part is summed over the spin density of the run without spin–orbit coupling. It leaves out each atom's field on itself, taking an atom to be all the points that lie nearest to it.", "In its projected form, r²SCAN sees the spin density only along the direction that is being tested, so a tilt of the spins away from that direction has no exchange field. Symmetry lets the spins cant when they lie along some of these directions. The projected form leaves out the energy of that canting, which can exceed the whole anisotropy, and reverse its sign.", "The finest k-mesh has 3,456 points. The directions' energies are summed on it by tetrahedra, which have no smearing but converge more slowly with the k-mesh. The density, the spin and orbital moments and the elements' shares have a Gaussian smearing of 0.1 eV. The PAW data and the cutoff, of 528 eV, are the defaults of the DFT code."]}, "run_times": {"this_property": ["r²SCAN single point (8 atoms, 432 k-points, spin-polarised): 66 s on 4 vCPUs (Intel Xeon).", "NumPy and SciPy, dipolar sum over the spin density: 5 s on 4 vCPUs (Intel Xeon).", "r²SCAN single point with force-theorem magnetic anisotropy, continued from the converged state (8 atoms, 432 k-points, 3,456-point k-mesh for the non-self-consistent bands, spin-polarised): 7.9 min on 4 vCPUs (Intel Xeon).", "Together these used 36 vCPU-minutes."]}}